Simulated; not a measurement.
{"formula": "Rb2K2OsO4", "space_group": "C2/m", "property": "relaxed structure and formation energy", "method": {"name": "r²SCAN", "program": "dft", "known_error": "On oxides and halides in our tests, it missed measured formation enthalpies by 0.07 eV per atom and volumes by 1% on average. Its competing phases and elements may have used any of our builds. Put on one zero, their energies agreed within 0.13 meV per atom in nine of ten, but about one magnetic run in fifty ended in another state."}, "notes": ["A learned potential took the relaxation's first steps, and DFT finished it. No distortion of lower symmetry was looked for, except any that an order of spins or orbitals brings, so the crystal may be unstable against one.", "The values with spin–orbit coupling rest on a further run, with no atom moved and the spins started along c. All the others leave it out.", "The hull is built from a list of measured and predicted phases of these elements, in the same method. Most of those were relaxed by a learned potential and then loosely by DFT, which in a few left the potential's cell as it was.", "In our tests the cohesive energies of 22 transition metals missed by 0.4 eV per atom on average, and a compound carries its elements' errors in proportion.", "The formation energy is relative to bcc Rb, bcc K, hcp Os and O₂ molecules.", "Our list of phases has no other structure of this formula, so none was compared.", "Its gap is called direct or indirect in the zone of the magnetic cell, which is twice as large as the crystal's primitive cell and folds its bands.", "The magnetic orders were compared without spin–orbit coupling, which is strong on Os, and can change which is lowest.", "r²SCAN can choose the wrong magnetic order, or give one to a crystal that really has none."], "caution": "Some of these results are doubtful; see the notes after them.", "values": {"formation_energy_eV_per_atom": -1.441, "energy_above_hull_meV_per_atom": 3, "cohesive_energy_eV_per_atom": 3.96, "band_gap_eV": 0.9, "gap_is_direct": false, "least_direct_gap_eV": 0.94, "density_g_per_cm3": 4.63, "volume_Å3_per_atom": 20.06, "magnetic_order": "antiferromagnetic", "kind_of_order_is_decided_in_this_method": false, "net_moment_μB_per_formula_unit": 0.0, "formation_energy_with_spin_orbit_eV_per_atom": -1.439, "band_gap_with_spin_orbit_eV": 0.8, "dimensions_of_bonding": 3, "is_polar": false, "nearest_neighbours_Å": {"Os–O": 1.9, "K–O": 2.63, "Rb–O": 2.86}, "neighbours": {"Rb": "6 O (2 at 2.86, 2 at 2.89 and 2 at 3.04 Å)", "K": "4 O (2 at 2.63 and 2 at 2.69 Å) [KO₄, all to one side, with angles of 61, 88, 93 and 140°]", "Os": "4 O at 1.90 Å [OsO₄ square]", "O": "1 Os at 1.90 Å, 2 K at 2.63 and 2.69 Å and 3 Rb (1 at 2.86, 1 at 2.89 and 1 at 3.04 Å)"}, "shortest_distances_of_other_pairs_Å": {"Rb–K": 3.39, "Rb–Rb": 3.44, "K–Os": 3.49, "Rb–Os": 3.55, "K–K": 3.61}, "lowest_mixture_of_other_formulas": [{"formula": "K4OsO4", "space_group": "I4/m", "share_of_atoms": 0.5, "formation_energy_eV_per_atom": -1.473, "structure_is_by_analogy": true}, {"formula": "Rb4OsO4", "space_group": "I4/m", "share_of_atoms": 0.5, "formation_energy_eV_per_atom": -1.415, "structure_is_from": "Alexandria"}], "energy_above_that_mixture_meV_per_atom": 3}, "structure": {"cell": {"a": 9.745, "b": 6.405, "c": 6.089, "beta": 108.2}, "sites": [["Rb", "4i", 0.3824, 0, 0.1604], ["K", "4i", 0.1952, 0, 0.5885], ["Os", "2a", 0, 0, 0], ["O", "8j", 0.1107, 0.2087, 0.1982]], "relaxed_in": "r²SCAN", "before_relaxation": {"source": "a calculated one, made by putting other elements into a structure from the Materials Project or the Crystallography Open Database and relaxing it with the learned potential PET-OMat", "space_group": "C2/m", "cell": {"a": 9.919, "b": 6.491, "c": 6.2, "beta": 108.46}, "sites": [["Rb", "4i", 0.3812, 0, 0.1575], ["K", "4i", 0.1931, 0, 0.5895], ["Os", "2a", 0, 0, 0], ["O", "8j", 0.1114, 0.2082, 0.1963]]}}, "notes_on_the_results": {"notes": ["The magnetic order is undecided, since the lowest states are too close to rank with confidence.", "The gap depends on the order: in r²SCAN and on the same k-points, another state, with a net moment of 2.0 μB per formula unit, has a gap that is 0.14 eV narrower.", "Without a U, the gap in r²SCAN of a compound with moments on an open d shell can be several times too narrow."]}, "run_times": {"relaxation_and_ground_state": ["r²SCAN single point, 6 runs (9 atoms): from 11 s (100 k-points, light settings) to 23 s (144 k-points, spin-polarised, light settings) on 4 vCPUs (Intel Xeon), summing to 1.9 min.", "r²SCAN single point, 7 runs (spin-polarised): from 7 s to 15 s (both of those: 18 atoms, 72 k-points, light settings) on 16 vCPUs, summing to 75 s.", "r²SCAN relaxation (9 atoms, 100 k-points, spin-polarised, 5 steps): 8 s on 16 vCPUs (AMD EPYC).", "r²SCAN single point with band energies, 4 runs (18 atoms, spin-polarised): from 11 s (40 k-points, bands at 13 k-points) to 1.9 min (96 k-points, bands at 229 k-points) on 16 vCPUs, summing to 2.9 min.", "r²SCAN+SOC single point with band energies (18 atoms, 40 k-points, bands at 13 k-points): 48 s on 16 vCPUs (Intel Xeon).", "Together these used 89 vCPU-minutes."]}}